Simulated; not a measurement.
{"formula": "ZrCrSi2", "space_group": "Immm", "property": "plasma frequency and Fermi velocity", "method": {"name": "r²SCAN", "program": "The DFT code and BoltzTraP2 26.3.1", "known_error": "In our tests on 28 metals, its plasma frequencies missed the measured ones by 13% in the median and were mostly too high, most of all in the magnets Fe and FeSn, at 1.7 and 2.6 times the measured."}, "notes": ["BoltzTraP2 interpolated the bands from 475 irreducible k-points. The sums over the Fermi surface are at 300 K, without spin–orbit coupling. The plasma frequency is Drude's, unscreened. All electrons are taken to have one mean free path λ, which isn't calculated. Correlations that make electrons heavier are left out.", "These are the figures of the magnetic order that is given, and can change much with that order.", "The remaining notes are on the crystal's structure and ground state.", "r²SCAN puts the magnetic metals Cr, Fe and Co too low in energy beside many of their compounds, so one that has been made can seem unstable, most of all where that element is among its competing phases.", "r²SCAN can give a metal moments that are too large, or that the real one lacks, and can choose the wrong order."], "structure": {"cell": {"a": 5.133, "b": 8.001, "c": 17.558}, "sites": [["Zr", "4i", 0, 0, 0.1405], ["Zr", "8l", 0, 0.2564, 0.4076], ["Cr", "4g", 0, 0.2505, 0], ["Cr", "8k", 0.25, 0.25, 0.25], ["Si", "4e", 0.254, 0, 0], ["Si", "4f", 0.2548, 0.5, 0], ["Si", "4i", 0, 0, 0.3004], ["Si", "4j", 0.5, 0, 0.2047], ["Si", "8l", 0, 0.3517, 0.1344]], "relaxed_in": "r²SCAN", "starting_structure": "a guess, made by putting other elements into another crystal's structure, and relaxing or resizing it with learned potentials"}, "values": {"plasma_frequency_eV": 1.97, "rms_fermi_velocity_1e5_m_per_s": 2.44, "resistivity_times_mean_free_path_1e-16_ohm_m2": 33.4, "lowest_plasma_frequency_eV": 1.83, "highest_plasma_frequency_eV": 2.18, "resistivity_times_mean_free_path_along_best_axis_1e-16_ohm_m2": 26.5, "resistivity_times_mean_free_path_along_worst_axis_1e-16_ohm_m2": 41.0}, "ground_state": {"method": "r²SCAN", "program": "dft", "energy_above_hull_meV_per_atom": 37, "magnetic_order": "antiferromagnetic"}, "notes_on_the_results": {"notes": ["The plasma frequency is 2.18 eV along a, 1.87 along b and 1.83 along c, with a root mean square of 1.97. On their own k-mesh, these sums have 0.37 states per eV and atom at the Fermi level.", "The resistivity times λ is 26.5 × 10⁻¹⁶ Ω m² along a, 36.1 along b and 41.0 along c, with a harmonic mean of 33.4."]}, "run_times": {"this_property": ["r²SCAN single point with band energies, 5 runs (24 atoms, 240 k-points, spin-polarised): from 81 s (bands at 72 k-points) to 3.1 min (bands at 320 k-points) on 16 vCPUs, summing to 11 min.", "BoltzTraP2, band interpolation and Boltzmann transport, 3 runs (24 atoms, 18 bands): from 3 s (72 irreducible k-points) to 5 s (475 irreducible k-points) on 4 vCPUs, summing to 11 s.", "Together these used 2.9 vCPU-hours."]}}